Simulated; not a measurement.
{"formula": "NH4TcO4", "space_group": "I4_1/a", "property": "orbital make-up of the electronic states", "method": {"name": "r²SCAN+rVV10, with Löwdin's projections of the states", "program": "our DFT code", "known_error": "In our tests on 61 crystals, our DFT code and VASP agreed within 0.05 eV on a centre and 1 point on a share nine times in ten, but another choice of orbitals often changes a share by 10 to 60% of itself, and typically moves a centre by 0.1 eV, or by 0.3 for an early metal's d and 0.7 for a metal's p."}, "notes": ["Our DFT code projects the states on free atoms' orbitals, made orthogonal by Löwdin's method, and our own script averages over energy, so counts and shares are approximate.", "A shell's centre is the mean energy of the middle 80% of its filled states, over all its element's atoms, and its marks are the means around their 10% and 90% points. Its count includes its share of the bonds, so a formally empty shell has one too.", "What a shell has below the lowest energy that is counted, as in the 2s bands of N, O and F, is left out, so its count can be short.", "Energies are from the valence-band top, and states are counted down to −12 eV. A shell may have gaps between its marks, so its centre is a mean and needn't be a level. Weight in a distant band can pull a mark far out, and the centre too.", "The shares of the highest filled and the lowest empty state are means over any states that are degenerate with them. Those within 0.3 eV can differ, since a flatter band nearby can outweigh that state.", "The rest of the states lies in shells that aren't named, such as most elements' outer s, or in no orbital, as between the atoms. Most metals' empty p shells aren't projected on, so their neighbours' counts and shares take in part of that weight.", "The remaining notes are on the crystal's structure and ground state.", "In a crystal of molecules, the gap in r²SCAN+rVV10 was typically 35 to 45% narrower than by G₀W₀ in our tests."], "values": {"filled_shells": {"N 2p": {"electrons_per_atom": 4.2, "centre_eV": -6.17, "lower_mark_eV": -6.5, "upper_mark_eV": -4.1}, "H 1s": {"electrons_per_atom": 0.4, "centre_eV": -6.27, "lower_mark_eV": -6.5, "upper_mark_eV": -5.6}, "Tc 4d": {"electrons_per_atom": 4.2, "centre_eV": -3.88, "lower_mark_eV": -4.4, "upper_mark_eV": -3.6}, "O 2p": {"electrons_per_atom": 4.7, "centre_eV": -1.56, "lower_mark_eV": -4.1, "upper_mark_eV": -0.2}}, "shares_within_0.3_eV_of_the_valence_band_top_percent": {"O 2p": 98, "N 2p": 1, "the rest": 1}, "shares_within_0.3_eV_of_the_conduction_band_bottom_percent": {"Tc 4d": 48, "O 2p": 46, "H 1s": 1, "N 2p": 1, "the rest": 4}, "shares_of_the_highest_filled_state_percent": {"O 2p": 98, "N 2p": 1, "the rest": 1}, "shares_of_the_lowest_empty_state_percent": {"Tc 4d": 48, "O 2p": 42, "H 1s": 3, "the rest": 7}}, "structure": {"origin_choice": 2, "cell": {"a": 5.692, "c": 12.951}, "sites": [["N", "4a", 0, 0.25, 0.125], ["H", "16f", 0.1119, 0.1532, 0.1701], ["Tc", "4b", 0, 0.25, 0.625], ["O", "16f", 0.1195, 0.0348, 0.7013]], "relaxed_in": "r²SCAN+rVV10", "starting_structure": "a measured one from the Crystallography Open Database"}, "ground_state": {"method": "r²SCAN+rVV10", "program": "our DFT code", "energy_above_hull_meV_per_atom": 97, "magnetic_order": "none"}, "notes_on_the_results": {"notes": ["The remaining notes are on the crystal's structure and ground state.", "Its volume ends 5% smaller than in the measured structure from which it began. The calculation leaves out thermal and zero-point expansion."]}, "run_times": {"this_property": ["Our DFT code, r²SCAN+rVV10 single point with density of states (20 atoms, 5×5×5 k-mesh, 11×11×11 k-mesh for the density of states): 20 s on 16 vCPUs (AMD EPYC)."]}}